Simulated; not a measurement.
{"formula": "NiPtHfO6", "space_group": "P4_2nm", "property": "refractive index and optical absorption", "method": {"name": "r²SCAN+U by independent particles, moved to HSE06's gap, without excitons, local fields, phonons or spin–orbit coupling", "program": "dft", "known_error": "In our test on PbTe, whose gap spin–orbit coupling nearly closes, this method falsely made it a solar cell of 28% efficiency."}, "notes": ["Spin–orbit coupling, which is left out, may change the gap and this spectrum.", "The onsets share the error of HSE06's gap. In our tests on 44 magnetic insulators of 3d metals, HSE06 missed the measured gap, mostly an edge of absorption, by 0.7 eV on average, and was usually too wide.", "The remaining notes are on the crystal's structure and ground state.", "With spin–orbit coupling a gap in r²SCAN+U is usually too narrow, so it needn't be nearer the real one than the gap without.", "The magnetic orders were compared without spin–orbit coupling, which is strong on Pt, and can change which is lowest.", "r²SCAN+U can choose the wrong magnetic order, or give one to a crystal that really has none."], "caution": "Some of these results are doubtful; see the notes after them.", "structure": {"cell": {"a": 4.652, "c": 9.34}, "sites": [["Ni", "2a", 0, 0, 0], ["Pt", "2a", 0, 0, 0.3356], ["Hf", "2a", 0, 0, 0.6661], ["O", "4c", 0.1886, 0.1886, 0.1727], ["O", "4c", 0.1979, 0.1979, 0.4954], ["O", "4c", 0.2088, 0.2088, 0.8342]], "relaxed_in": "r²SCAN+U (U = 2.4 eV on Ni)", "starting_structure": "a calculated one from the Alexandria database"}, "values": {"refractive_index_at_long_wavelengths": 4.75, "electronic_permittivity": 22.6, "refractive_index_at_589_nm": 1.49, "refractive_index_at_589_nm_by_polarisation": {"across c": 1.4, "along c": 1.66}, "birefringence_at_long_wavelengths": 0.537, "birefringence_at_589_nm": 0.255, "abbe_number": null, "onset_of_direct_absorption_at_1_per_μm_eV": 0.71, "onset_above_band_gap_eV": 0.01, "onset_of_direct_absorption_at_10_per_μm_eV": 0.76, "direct_absorption_at_589_nm_per_μm": 53, "efficiency_of_an_ideal_solar_cell_0.5_μm_thick_by_direct_absorption_percent": 23.6}, "ground_state": {"method": "r²SCAN+U", "program": "dft", "energy_above_hull_meV_per_atom": 128, "magnetic_order": "antiferromagnetic"}, "notes_on_the_results": {"notes": ["Spin–orbit coupling takes much of r²SCAN+U's gap, so this spectrum, which lacks it, may be far from the real one.", "Every transition is moved up by 0.54 eV, which makes the least direct gap 0.71 eV, as in HSE06. That is also its band gap, to within 0.02 eV.", "The transition across r²SCAN+U's least direct gap is weak: its Kane energy 2|p|²/m is 0.05 eV, as a mean over polarisations (0.05 across c and 0.06 along c). No transition at that point up to 3.0 eV higher has a mean Kane energy of 1 eV. But absorption is strong just above that gap, so the transition across the least direct gap doesn't describe the edge.", "Up to 8 eV, the mean ε₂, smoothed by 0.1 eV, has peaks of 38 at 1.0 eV and 6.2 at 6.9 eV.", "Light of 589 nm lies above the direct gap, so the index there is the real part of a complex one, which we haven't tested and which can change fast with the wavelength. The mean index doesn't rise from 656 nm to 486, where it is 2.01 and 0.79, so it has no Abbe number.", "Sunlight (AM1.5G) offers 60.5 mA/cm² above the band gap of 0.70 eV, of which a film 500 nm thick on a mirror, with no reflection at its front, absorbs 60.0. With only the radiative loss of a perfect absorber with that gap, a film's efficiency would be 23.6%. That is as uncertain as the absorption near the edge.", "The shift exceeds the gap that it corrects, so the strength of the absorption near the edge is uncertain. Where that absorption is strong, the index is uncertain too, even at long wavelengths. In a magnet one shift for all transitions is crude, and those within an ion's own shell, which colour many such crystals, are missing. If p, d or f levels of Pt form a band edge, spin–orbit coupling mixes them, which can brighten a weak or forbidden transition, though not one that parity forbids.", "HSE06 can hold up moments and open a false gap in a compound of a 4d or 5d metal that is really a metal, as many ruthenates and molybdates are.", "The remaining notes are on the crystal's structure and ground state.", "The crystal has moments on Pt, which has no U, and in our tests on such compounds so narrow a gap in r²SCAN+U was typically a seventh of HSE06's."]}, "run_times": {"this_property": ["HSE06 single point with band energies, 3 runs (36 atoms, 32 k-points, spin-polarised): from 1.8 min to 2.2 min (both of those: bands at 6 k-points) on 32 vCPUs (AMD EPYC), summing to 5.9 min.", "PBEsol+U single point, 6 runs (36 atoms, 9 k-points, spin-polarised): 17 to 27 s each on 4 vCPUs (AMD EPYC), summing to 2.1 min.", "PBEsol+U search for the lowest filling of the orbitals (36 atoms, 9 k-points, spin-polarised, light settings): 68 s on 4 vCPUs (AMD EPYC).", "r²SCAN+U single point with independent-particle optics (36 atoms, 243 k-points, 350 bands, k·p interpolation between the k-points, spin-polarised): 4.0 min on 16 vCPUs (AMD EPYC).", "r²SCAN+U single point with independent-particle optics (36 atoms, 243 k-points, 1 k-point for the optics, 101 empty bands, spin-polarised): 1.9 min on 16 vCPUs (AMD EPYC).", "Together these used 4.9 vCPU-hours."]}}